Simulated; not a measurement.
{"formula": "TiCuZn6", "space_group": "P4/mmm", "property": "magnetic ground state among collinear orders", "method": {"name": "r²SCAN", "program": "dft", "known_error": "On metals with no moment on V to Ni or in an f shell in our tests, it told rightly whether a magnet has a net moment or is an antiferromagnet in 4 of 7, gave moments to 7 of 18 that have no magnetic order, and made weak magnets' moments several times too large. Its competing phases and elements may have used any of our builds. Put on one zero, their energies agreed within 0.13 meV per atom in nine of ten, but about one magnetic run in fifty ended in another state."}, "notes": ["The moments are spins alone, and a site's is that within a sphere whose radius is about 0.4 of its atom's shortest bond."], "caution": "Some of these results are doubtful; see the notes after them.", "structure": {"cell": {"a": 4.028, "c": 6.844}, "sites": [["Ti", "1a", 0, 0, 0], ["Cu", "1b", 0, 0, 0.5], ["Zn", "1c", 0.5, 0.5, 0], ["Zn", "1d", 0.5, 0.5, 0.5], ["Zn", "4i", 0, 0.5, 0.2627]], "relaxed_in": "r²SCAN", "starting_structure": "a calculated one from the Alexandria database"}, "values": {"magnetic_order": "ferromagnetic", "kind_of_order_is_decided_in_this_method": true, "net_moment_μB_per_formula_unit": 0.3, "magnetisation_T": 0.032, "site_moments_μB": {"Ti": 0.24}, "spin_polarisation_at_fermi_level_percent": -3, "list_of_orders": [{"order": "parallel spins", "energy_meV_per_magnetic_atom": 0}, {"order": "no moments", "energy_meV_per_magnetic_atom": 2.2}]}, "ground_state": {"method": "r²SCAN", "program": "dft", "energy_above_hull_meV_per_atom": 33}, "notes_on_the_results": {"notes": ["By their coarse meshes of k-points, the list's energies can be several meV off.", "The polarisation is averaged over about 0.1 eV, and is negative since it favours the minority spin.", "DFT often gives a metal weak moments that the real one lacks, so this one's may not be real.", "This is the lowest state found from eight collinear starts. The list's distances and energies, per Ti, are from rougher runs with fewer k-points, on the structure relaxed from parallel spins. With the full k-points, and relaxed only where that promised a gain, the best other state lies 4.6 meV per Ti higher."]}}